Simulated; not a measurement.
{"formula": "Co2RuGaC", "space_group": "P4/mmm", "property": "Bader charges", "method": {"name": "r²SCAN, with Bader's analysis of the density", "program": "our DFT code", "known_error": "In our tests on over 100 crystals, our DFT code's and VASP's mean charges of an element differed by 0.01 e in the median, and by about 0.3 e at most, in perchlorates, where our DFT code's match a calculation with all the electrons."}, "notes": ["A Bader charge is not an oxidation state: in a salt it's usually smaller, and in an alloy it also counts how the atoms share the space.", "Our own script averages the atoms' charges, and gives any maximum of the density on a bond between two like atoms of a non-metal or metalloid to those atoms.", "Electrons between the atoms, as in an electride, count as an atom's unless the density has a maximum there.", "The remaining notes are on the crystal's structure and ground state.", "r²SCAN puts the magnetic metals Cr, Fe and Co too low in energy beside many of their compounds, so one that has been made can seem unstable, most of all where that element is among its competing phases.", "r²SCAN can give a metal moments that are too large, or that the real one lacks, and can choose the wrong order."], "structure": {"cell": {"a": 3.75, "c": 3.984}, "sites": [["Co", "2e", 0, 0.5, 0.5], ["Ru", "1a", 0, 0, 0], ["Ga", "1c", 0.5, 0.5, 0], ["C", "1b", 0, 0, 0.5]], "relaxed_in": "r²SCAN", "starting_structure": "a calculated one from the Alexandria database"}, "values": {"mean_charges_e": {"Co": 0.33, "Ru": -0.02, "Ga": 0.46, "C": -1.1}, "mean_basin_volumes_Å3": {"Co": 10.6, "Ru": 14.8, "Ga": 12.5, "C": 7.5}}, "ground_state": {"method": "r²SCAN", "program": "our DFT code", "energy_above_hull_meV_per_atom": 134, "magnetic_order": "antiferromagnetic"}, "run_times": {"this_property": ["Our DFT code, r²SCAN single point with Bader charges (10 atoms, 784 k-points, spin-polarised): 75 s on 4 vCPUs (AMD EPYC)."]}}